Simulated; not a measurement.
{"formula": "La2Ag3Au2", "space_group": "C2/m", "property": "relaxed structure and formation energy", "method": {"name": "r²SCAN", "program": "dft", "known_error": "On alloys and other crystals with few anions or none in our tests, it missed measured formation enthalpies by 0.05 eV per atom and volumes by 1.5% on average. Its competing phases and elements may have used any of our builds. Put on one zero, their energies agreed within 0.13 meV per atom in nine of ten, but about one magnetic run in fifty ended in another state."}, "notes": ["A learned potential took the relaxation's first steps, and DFT finished it. No distortion of lower symmetry was looked for, except any that an order of spins or orbitals brings, so the crystal may be unstable against one.", "The values with spin–orbit coupling rest on a further run, with no atom moved. All the others leave it out.", "The hull is built from a list of measured and predicted phases of these elements, in the same method. Most of those were relaxed by a learned potential and then loosely by DFT, which in a few left the potential's cell as it was.", "In our tests the cohesive energies of 22 transition metals missed by 0.4 eV per atom on average, and a compound carries its elements' errors in proportion.", "The states at the Fermi level are averaged over about 0.1 eV.", "A label such as Ag1 counts that element's sites, in the structure's order.", "The formation energy is relative to double hcp La, fcc Ag and fcc Au.", "Our list of phases has no other structure of this formula, so none was compared."], "values": {"formation_energy_eV_per_atom": -0.54, "energy_above_hull_meV_per_atom": 7, "cohesive_energy_eV_per_atom": 3.87, "band_gap_eV": 0.0, "states_at_fermi_level_per_eV_per_atom": 0.57, "unenhanced_sommerfeld_coefficient_mJ_per_K2_per_mol_of_atoms": 1.35, "density_g_per_cm3": 10.13, "volume_Å3_per_atom": 23.3, "magnetic_order": "none", "formation_energy_with_spin_orbit_eV_per_atom": -0.548, "band_gap_with_spin_orbit_eV": 0.0, "states_at_fermi_level_with_spin_orbit_per_eV_per_atom": 0.57, "dimensions_of_bonding": 3, "is_polar": false, "nearest_neighbours_Å": {"Ag–Ag": 2.87, "Ag–Au": 2.89, "La–Au": 3.06}, "neighbours": {"La": "4 Au (2 at 3.06, 1 at 3.11 and 1 at 3.14 Å) and 8 Ag at 3.32 to 3.66 Å", "Ag1": "2 Ag at 2.98 Å, 4 Au at 3.00 Å and 6 La (4 at 3.34 and 2 at 3.66 Å)", "Ag2": "4 Ag (1 at 2.87, 1 at 2.98 and 2 at 3.51 Å), 3 Au (2 at 2.89 and 1 at 2.91 Å) and 5 La (1 at 3.32, 2 at 3.35 and 2 at 3.40 Å) [distorted cuboctahedron]", "Au": "5 Ag (2 at 2.89, 1 at 2.91 and 2 at 3.00 Å) and 4 La (2 at 3.06, 1 at 3.11 and 1 at 3.14 Å)"}, "shortest_distances_of_other_pairs_Å": {"Au–Au": 3.89}, "lowest_mixture_of_other_formulas": [{"formula": "La14Ag51", "space_group": "P-6", "share_of_atoms": 0.404, "formation_energy_eV_per_atom": -0.253, "structure_is_from": "the Materials Project"}, {"formula": "La3AgAu5", "space_group": "Cmcm", "share_of_atoms": 0.391, "formation_energy_eV_per_atom": -0.803, "structure_is_by_analogy": true}, {"formula": "LaAgAu", "space_group": "P-62m", "share_of_atoms": 0.205, "formation_energy_eV_per_atom": -0.636, "structure_is_from": "our own calculations"}], "energy_above_that_mixture_meV_per_atom": 7}, "structure": {"cell": {"a": 10.293, "b": 4.554, "c": 7.282, "beta": 107.07}, "sites": [["La", "4i", 0.368, 0, 0.2296], ["Ag", "2a", 0, 0, 0], ["Ag", "4i", 0.1149, 0, 0.4266], ["Au", "4i", 0.3333, 0, 0.787]], "relaxed_in": "r²SCAN", "before_relaxation": {"source": "a calculated one from the Alexandria database", "space_group": "C2/m", "cell": {"a": 10.305, "b": 4.585, "c": 7.352, "beta": 106.91}, "sites": [["La", "4i", 0.3691, 0, 0.2297], ["Ag", "2a", 0, 0, 0], ["Ag", "4i", 0.1166, 0, 0.4277], ["Au", "4i", 0.3324, 0, 0.7904]]}}, "notes_on_the_results": {"notes": ["The relaxed crystal is itself among the listed phases, one from Alexandria.", "No lower state came from starting with parallel or opposed spins."]}, "run_times": {"relaxation_and_ground_state": ["The learned potential PET-MAD, first guess at the structure, which DFT may not use (7 atoms): 16 s on 4 vCPUs (AMD EPYC).", "r²SCAN single point, 7 runs (7 atoms): from 11 s (240 k-points, light settings) to 43 s (240 k-points, spin-polarised, light settings) on 4 vCPUs (AMD EPYC), summing to 2.5 min.", "r²SCAN single point, 5 runs: from 11 s (7 atoms, 576 k-points) to 17 s (14 atoms, 120 k-points, spin-polarised, light settings) on 16 vCPUs (AMD EPYC), summing to 75 s.", "r²SCAN relaxation (7 atoms, 240 k-points, 5 steps): 12 s on 16 vCPUs (AMD EPYC).", "r²SCAN single point with band energies (7 atoms, 288 k-points, bands at 369 k-points): 15 s on 16 vCPUs (AMD EPYC).", "r²SCAN single point with density of states (7 atoms, 128 k-points, 1,024-point k-mesh for the density of states): 11 s on 16 vCPUs (AMD EPYC).", "r²SCAN+SOC single point with density of states (7 atoms, 128 k-points, 1,024-point k-mesh for the density of states): 38 s on 16 vCPUs (AMD EPYC).", "Together these used 52 vCPU-minutes."]}}